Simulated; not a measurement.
{"formula": "KSrCrF6", "space_group": "P-31c", "property": "Bader charges", "method": {"name": "r²SCAN+U (U = 1 eV on Cr), with Bader's analysis of the density", "program": "our DFT code", "known_error": "In our tests on over 100 crystals, our DFT code's and VASP's mean charges of an element differed by 0.01 e in the median, and by about 0.3 e at most, in perchlorates, where our DFT code's match a calculation with all the electrons."}, "notes": ["A Bader charge is not an oxidation state: in a salt it's usually smaller, and in an alloy it also counts how the atoms share the space.", "Our own script averages the atoms' charges, and gives any maximum of the density on a bond between two like atoms of a non-metal or metalloid to those atoms.", "The remaining notes are on the crystal's structure and ground state.", "In our tests on five chlorides and bromides, the gap in r²SCAN with a U was up to 1.5 eV too narrow. We have tested no fluoride, whose gap may be several eV too narrow.", "r²SCAN+U can choose the wrong magnetic order, or give one to a crystal that really has none."], "caution": "The crystal's structure or ground state is in some doubt; see the notes after the results.", "values": {"mean_charges_e": {"K": 0.91, "Sr": 1.74, "Cr": 2.05, "F": -0.78}, "mean_basin_volumes_Å3": {"K": 20.2, "Sr": 18.3, "Cr": 7.5, "F": 17.3}}, "structure": {"cell": {"a": 5.965, "c": 9.884}, "sites": [["K", "2b", 0, 0, 0], ["Sr", "2c", "1/3", "2/3", 0.25], ["Cr", "2d", "2/3", "1/3", 0.25], ["F", "12i", 0.0621, 0.402, 0.6423]], "relaxed_in": "r²SCAN+U (U = 1 eV on Cr)", "starting_structure": "a calculated one from the Alexandria database"}, "ground_state": {"method": "r²SCAN+U", "program": "our DFT code", "energy_above_hull_meV_per_atom": 58, "magnetic_order": "ferromagnetic", "kind_of_order_is_decided_in_this_method": false}, "notes_on_the_results": {"notes": ["The remaining notes are on the crystal's structure and ground state.", "The magnetic order is undecided, since the lowest states are too close to rank with confidence.", "The gap depends on the order: in r²SCAN+U and on the same k-points, another state, with opposed spins and no net moment, has a gap that is 0.07 eV wider."]}, "run_times": {"this_property": ["Our DFT code, r²SCAN+U single point with Bader charges (18 atoms, 196 k-points, spin-polarised): 44 s on 16 vCPUs (Intel Xeon)."]}}